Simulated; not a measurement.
{"film": "amorphous La₂Hf₂O₇", "guest": "Cs", "method": "Plane-wave PAW DFT in our DFT code, at Γ, in fixed periodic cells with one added atom of the guest. Many starts were proposed by a learned potential, and r²SCAN found every structure here, with a cutoff of 330 eV, coarse grids and a held total spin. Energies are single points at those structures, with a free spin and the program's search for lower electronic states, in r²SCAN, r²SCAN+rVV10 and PBEsol at 570 eV, and in HSE06 and DD-PBE0 at 510 eV. (The cutoffs are smooth, and the program's warnings quote their upper ends, 10% higher.) Another method may prefer another site, spin or path than r²SCAN's. DD-PBE0 is PBE0 with 1/ε∞ of exact exchange, here 0.24. A full shell with a wide gap was tested for a magnetic state only in r²SCAN. There is no spin–orbit coupling, and no thermal or zero-point term. A cell's highest filled and lowest empty Kohn–Sham levels are given where they lie at the guest, shifted for its images, which can put them outside the gap.", "cells": "The film is modelled by 6 periodic cells, with no surface, which were chosen from 8 for a low energy and a wide gap. First the learned potential PET-MAD-S 1.6 quenched them from the melt at a median rate of about 80 K/ps, with springs to keep hot anions from pairing. r²SCAN, in an earlier build of our DFT code, then aged each by keeping whichever of over 100 local disturbances lowered it, and r²SCAN+rVV10 relaxed it to zero stress. This record uses 2 of them.", "check_against_measurements": "We found no measured energy of solution or charge level to check these against. Ten ions' bonds in silica, two silicate glasses and As₂Se₃ were a mean of 3.7% from those in X-ray absorption, and mostly too long, which missed our mark of 3%. The measured ions have compensating charges nearby, which these lack, and six are in a glass of another composition.", "known_errors": "Cells scatter by a median 0.14 eV, and in 10 trials another seed's first search moved the stablest energy by a mean of 0.15 eV (each about 6% of a typical one), and at worst by 0.65 eV. In cells four times as large, 9 energies at charge +1 moved by a mean of 0.02 eV (about 1%), 16 at +2 by 0.10 eV (2%), and 10 at higher charges by 0.25 eV (5%), and at worst by 0.53 eV. About a tenth of charged sites have a potential that is centred away from the guest, and can be further off. VASP's r²SCAN, at the same structures, differed from 21 energies of solution by a mean of 0.04 eV (1.5%). A search twice as hard found a site over 0.1 eV lower for 16 of 81 charges, and ended that much higher for 3. Real films have rarer and deeper sites, and other defects, than a few small cells do, and their density may differ.", "film_alone": {"atoms_in_a_cell": {"Hf": 20, "La": 20, "O": 70}, "density_g_per_cm3": 7.73, "r²SCAN_permittivity_at_Γ_as_a_median_of_three_cells": {"static": 21.91, "optical": 4.13}, "gap_at_Γ_eV": {"r²SCAN": 4.1, "r²SCAN+rVV10": 4.03, "PBEsol": 3.6, "HSE06": 5.19, "DD-PBE0": 5.84}}, "definitions": "An energy of solution is that of moving one atom from its own crystal (bcc Cs, relaxed in each semilocal method on a dense mesh), or from the vacuum, to the lowest site found in a cell. Any electrons go to or from the middle of that method's gap. A real contact sets another Fermi level, and each eV higher adds the charge × 1 eV, so a negative energy needn't mean that the metal dissolves. A charge is the whole cell's, and needn't be the guest's oxidation state. Its images are corrected by Kumagai and Oba's scheme. Charges from 0 to +1 were tried. A learned potential relaxed over 100 starts in a cell, in its voids and its bonds, and at each charge r²SCAN relaxed the lowest few and some others. The guest replaces no atom, so a slow reaction with the film could end lower. A charge has values only if r²SCAN leaves no loose electron, hole or spin in the film in at least half of the cells, though the film's own bonds may take up or give a pair of electrons. A level under 0 or over the gap lies in a band. Two of the film's atoms count as bonded up to 0.33 Å over their covalent radii's sum, unless both are Si, Ge, B or P and they share two or more N, O or C neighbours. A bond is listed as broken or made only if their distance also changes by over 0.5 Å, and a metal's contacts with metals, Si or Ge aren't listed.", "stablest_charge_at_mid-gap": {"r²SCAN": "+1", "r²SCAN+rVV10": "+1", "PBEsol": "+1", "HSE06": "+1", "DD-PBE0": "+1"}, "its_mean_energy_of_solution_eV": {"from_its_crystal": {"r²SCAN": 0.08, "r²SCAN+rVV10": -0.43, "PBEsol": -0.24}, "from_the_free_atom": {"r²SCAN": -0.6, "r²SCAN+rVV10": -1.2, "PBEsol": -1.02, "HSE06": -0.42, "DD-PBE0": -0.44}}, "references'_moments_μB": {"the_free_atom": 1.0}, "methods_agree_on": {"the_sign_from_its_crystal": false, "the_sign_from_the_free_atom": true}, "by_charge": {"+1": {"mean_from_its_crystal_eV": {"r²SCAN": 0.08, "r²SCAN+rVV10": -0.43, "PBEsol": -0.24}, "mean_from_the_free_atom_eV": {"r²SCAN": -0.6, "r²SCAN+rVV10": -1.2, "PBEsol": -1.02, "HSE06": -0.42, "DD-PBE0": -0.44}, "r²SCAN_lowest_sites": {"cell 1": {"from_its_crystal_eV": 0.12, "charge_correction_in_that_eV": 0.13, "film's_bonds_changed": {"broken": {"Hf–O": 1, "La–O": 9}, "made": {"Hf–O": 1, "La–O": 5}}, "neighbours_Å": "O 2.76, O 2.81, O 2.87, O 2.89, O 2.92, O 3.02, La 3.15, O 3.44, O 3.60", "guest's_Bader_charge_e": 0.8, "cell's_moment_μB": 0, "atoms_within_3.6_Å_of_the_guest_xyz": "O -2.37 -1.15 0.83; O 2.66 0.84 -0.28; O 0.33 2.62 -1.11; O -2.21 0.73 -1.70; O 1.17 1.31 2.34; O -2.03 2.03 0.93; La 0.44 -2.82 -1.34; Hf -3.22 0.46 -0.07; Hf 2.77 0.32 1.72; O 2.45 -1.61 1.79; O 2.65 -2.21 -0.98"}, "cell 2": {"from_its_crystal_eV": 0.04, "charge_correction_in_that_eV": 0.1, "film's_bonds_changed": {"broken": {"La–O": 5}, "made": {"La–O": 6}}, "neighbours_Å": "O 2.70, O 2.87, O 2.89, O 2.91, La 3.26, O 3.35, O 3.47, O 3.47, O 3.51, O 3.55", "guest's_Bader_charge_e": 0.83, "cell's_moment_μB": 0, "highest_filled_level": {"over_the_film's_valence_edge_eV": -0.17, "share_on_the_guest": 0.01}, "atoms_within_3.6_Å_of_the_guest_xyz": "O 0.61 -0.48 2.59; O -1.16 -2.45 -0.91; O 2.53 1.04 -0.95; O -0.71 2.81 -0.28; La -1.80 -1.00 -2.52; O 0.80 -1.74 -2.75; O -2.43 -1.69 1.80; O 3.01 -1.57 0.72; La 1.66 3.04 0.30; O -1.52 1.22 -2.93; O 0.48 2.44 2.53"}}}}, "charges_with_no_value": {"0": "In r²SCAN an electron lies in the film, away from the guest, in most or all of the cells."}, "run_times": ["the guest's starting places, by geometry alone, 2 runs: 11 to 12 s each on 4 vCPUs (AMD EPYC 9755).", "relaxations with a learned potential, and not DFT, 8 runs (111 atoms): 4 to 15 s each on one shared H100.", "relaxations at each charge, in r²SCAN at the searches' cutoff, in our DFT code, 2 runs (111 atoms): 47 to 51 s each on one H100.", "single points in r²SCAN, then r²SCAN+rVV10, then PBEsol, with the search for lower states, in our DFT code, 4 runs (110 to 111 atoms): 265 to 515 s each on 8 vCPUs (AMD EPYC 9755, Intel Xeon).", "single points in HSE06, then DD-PBE0, with the search for lower states, in our DFT code, 4 runs (110 to 111 atoms): 18 to 21 s each on one H100.", "relaxations of the film with the guest taken out, in r²SCAN at the searches' cutoff, in our DFT code, 2 runs (110 atoms): 163 to 272 s each on 4 vCPUs (AMD EPYC 9755).", "single points in r²SCAN, with the search for lower states, in our DFT code, 2 runs (110 atoms): 168 to 187 s each on 8 vCPUs (AMD EPYC 9755).", "the free atom in r²SCAN, in our DFT code (1 atoms): 30 s on 8 vCPUs (AMD EPYC).", "the free atom in r²SCAN+rVV10, in our DFT code (1 atoms): 37 s on 8 vCPUs (AMD EPYC).", "the free atom in PBEsol, in our DFT code (1 atoms): 22 s on 8 vCPUs (AMD EPYC).", "the free atom in HSE06, in our DFT code (1 atoms): 32 s on 8 vCPUs (AMD EPYC).", "the free atom in DD-PBE0, in our DFT code (1 atoms): 57 s on 8 vCPUs (AMD EPYC).", "the guest's own crystal, relaxed in r²SCAN, in our DFT code (1 atoms): 26 s on 8 vCPUs (AMD EPYC).", "the guest's own crystal, relaxed in r²SCAN+rVV10, in our DFT code (1 atoms): 19 s on 8 vCPUs (AMD EPYC).", "the guest's own crystal, relaxed in PBEsol, in our DFT code (1 atoms): 12 s on 8 vCPUs (AMD EPYC)."]}